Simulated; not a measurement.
{"formula": "C13H14O7", "space_group": "C2/c", "property": "electric field gradients and quadrupole couplings", "method": {"name": "r²SCAN+rVV10", "program": "dft", "known_error": "In our tests on 74 crystals, 83 quadrupole couplings of various elements lay typically 10% from the measured ones, and within 25% four times in five, though small ones can be far off."}, "notes": ["The gradients are for atoms at rest. Vzz is the tensor's principal value of largest size. A coupling is the size of eQVzz/h, for the isotope's tabulated quadrupole moment Q (Stone, IAEA, INDC(NDS)-0833, 2021). A site's number counts its element's sites in the structure's order.", "Our tests had no ²H. Where water or a CH₃, NH₃ or NH₄ group turns, a measured coupling is an average, and can be far smaller.", "The remaining notes are on the crystal's structure and ground state.", "In a crystal of molecules, the gap in r²SCAN+rVV10 was typically 35 to 45% narrower than by G₀W₀ in our tests."], "caution": "Some of these results are doubtful; see the notes after them.", "values": {"sites": {"C1": {"Vzz_1e21_V_per_m2": 4.1, "asymmetry": 0.52}, "C2": {"Vzz_1e21_V_per_m2": 3.63, "asymmetry": 0.25}, "C3": {"Vzz_1e21_V_per_m2": -0.75, "asymmetry": 0.9}, "C4": {"Vzz_1e21_V_per_m2": 1.43, "asymmetry": 0.59}, "C5": {"Vzz_1e21_V_per_m2": -3.63, "asymmetry": 0.19}, "C6": {"Vzz_1e21_V_per_m2": -3.83, "asymmetry": 0.29}, "C7": {"Vzz_1e21_V_per_m2": 0.88, "asymmetry": 0.26}, "H1": {"Vzz_1e21_V_per_m2": 2.78, "asymmetry": 0.05, "isotope": "2H", "quadrupole_coupling_size_MHz": 0.192, "highest_NQR_line_MHz": 0.147}, "H2": {"Vzz_1e21_V_per_m2": 2.94, "asymmetry": 0.1, "isotope": "2H", "quadrupole_coupling_size_MHz": 0.203, "highest_NQR_line_MHz": 0.157}, "H3": {"Vzz_1e21_V_per_m2": 2.58, "asymmetry": 0.2, "isotope": "2H", "quadrupole_coupling_size_MHz": 0.179, "highest_NQR_line_MHz": 0.143}, "H4": {"Vzz_1e21_V_per_m2": 3.74, "asymmetry": 0.12, "isotope": "2H", "quadrupole_coupling_size_MHz": 0.258, "highest_NQR_line_MHz": 0.202}, "H5": {"Vzz_1e21_V_per_m2": 2.2, "asymmetry": 0.24, "isotope": "2H", "quadrupole_coupling_size_MHz": 0.152, "highest_NQR_line_MHz": 0.123}, "H6": {"Vzz_1e21_V_per_m2": 3.43, "asymmetry": 0.14, "isotope": "2H", "quadrupole_coupling_size_MHz": 0.237, "highest_NQR_line_MHz": 0.186}, "H7": {"Vzz_1e21_V_per_m2": 2.88, "asymmetry": 0.1, "isotope": "2H", "quadrupole_coupling_size_MHz": 0.199, "highest_NQR_line_MHz": 0.154}, "O1": {"Vzz_1e21_V_per_m2": -12.8, "asymmetry": 0.55, "Vzz_axis": "at 90° to its shortest bond (to C)", "isotope": "17O", "quadrupole_coupling_size_MHz": 7.91, "highest_NQR_line_MHz": 2.26}, "O2": {"Vzz_1e21_V_per_m2": 13.5, "asymmetry": 0.65, "Vzz_axis": "at 55° to the line to its nearest atom, an H", "isotope": "17O", "quadrupole_coupling_size_MHz": 8.33, "highest_NQR_line_MHz": 2.33}, "O3": {"Vzz_1e21_V_per_m2": -13.3, "asymmetry": 0.82, "Vzz_axis": "at 86° to the line to its nearest atom, an H", "isotope": "17O", "quadrupole_coupling_size_MHz": 8.24, "highest_NQR_line_MHz": 2.24}, "O4": {"Vzz_1e21_V_per_m2": 13.9, "asymmetry": 0.6, "Vzz_axis": "at 50° to the line to its nearest atom, an H", "isotope": "17O", "quadrupole_coupling_size_MHz": 8.59, "highest_NQR_line_MHz": 2.43}}}, "structure": {"cell": {"a": 14.494, "b": 7.643, "c": 10.748, "beta": 98.6}, "sites": [["C", "4e", 0, 0.0751, 0.25], ["C", "8f", 0.035, 0.1911, 0.8869], ["C", "8f", 0.0527, 0.0163, 0.8563], ["C", "8f", 0.0859, 0.2755, 0.9872], ["C", "8f", 0.1216, 0.0747, 0.4399], ["C", "8f", 0.158, 0.1857, 0.0629], ["C", "8f", 0.175, 0.0105, 0.0397], ["H", "8f", 0.0234, 0.2594, 0.6658], ["H", "8f", 0.0687, 0.408, 0.0109], ["H", "8f", 0.0866, 0.286, 0.3563], ["H", "8f", 0.1659, 0.3562, 0.5843], ["H", "8f", 0.1939, 0.3929, 0.1636], ["H", "8f", 0.2105, 0.3414, 0.726], ["H", "8f", 0.2294, 0.0603, 0.5993], ["O", "4e", 0, 0.242, 0.25], ["O", "8f", 0.1371, 0.2471, 0.4248], ["O", "8f", 0.1671, 0.4102, 0.6666], ["O", "8f", 0.2098, 0.2641, 0.1609]], "relaxed_in": "r²SCAN+rVV10", "starting_structure": "a measured one from the Crystallography Open Database"}, "ground_state": {"method": "r²SCAN+rVV10", "program": "dft", "energy_above_hull_meV_per_atom": 173, "magnetic_order": "none"}, "notes_on_the_results": {"notes": ["By Löwdin's projections, O2's p orbital along the axis of Vzz holds 1.36 electrons, and the two across it 1.74 each on average; O3's p orbital along the axis of Vzz holds 1.92 electrons, and the two across it 1.57 each on average; O4's p orbital along the axis of Vzz holds 1.36 electrons, and the two across it 1.75 each on average. These counts move charge from anions to cations, so they compare only between sites with like neighbours, and to about 0.03 electron. In our tests such counts followed large changes of a gradient, but not always those of about 10%.", "Where the asymmetry is near 1, Vzz's sign and axis say little.", "The remaining notes are on the crystal's structure and ground state.", "Its volume ends 8% smaller than in the measured structure from which it began. The calculation leaves out thermal and zero-point expansion."]}, "run_times": {"this_property": ["r²SCAN+rVV10 single point with electric field gradients (68 atoms, 72 k-points): 13 s on 16 vCPUs (AMD EPYC).", "r²SCAN+rVV10 single point (68 atoms, 72 k-points): 45 s on 16 vCPUs (Intel Xeon).", "Together these used 15 vCPU-minutes."]}}